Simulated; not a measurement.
{"series": "Substitutes for In, and its vacancy, at the perfect 60° dislocation (In core) in InP", "what_changes": "the defect", "about": "These values are gathered from the members' own records, and the series may have further members that aren't given here. A pair of members is compared in the methods that have both. The methods disagree on it if two put it in opposite orders, each by more than any stated margin, and it's otherwise too close to tell if one is within that margin. Signs are counted likewise. A percentage is null where the mean size is within the margin. Agreement between methods doesn't show that they're right.", "quantities": [{"quantity": "the binding energy at the best place found, with the Fermi level at mid-gap unless a note says otherwise, in eV (positive for attraction)", "methods_and_checks": ["Plane-wave PAW DFT, on periodic arrays of dislocations 1 to 4 nm apart. r²SCAN relaxed the structures, and the other methods are single points. This kind of calculation missed its small check against measurements. In Si, r²SCAN binds neutral O 44% and neutral B 90% more strongly than measured, and neutral Au 53% more weakly, though measurements average over sites. A weaker check of sites, mostly against images of nitride alloys, passed with 9 of 10: in eight cases in GaN, AlN and diamond (four from one experiment) r²SCAN puts the solute on the observed side of the core, as its size alone would, and in GaN it picks the dislocation that gathers more Al, but not the one that gathers more Mg. Binding energies in other hosts, and the charge levels, are unchecked."], "members": [{"member": "vacancy", "note": "Its charge is −1 at the core and +1 in the perfect crystal. Its record lists doubts.", "r²SCAN": 2.13, "HSE06": 1.99, "dielectric-dependent r²SCAN hybrid": 2.18}, {"member": "Be", "note": "Its charge is −1 at the core and −1 in the perfect crystal. Its record lists doubts.", "r²SCAN": 0.5, "HSE06": 0.56, "dielectric-dependent r²SCAN hybrid": 0.53}, {"member": "B", "r²SCAN": 0.95, "HSE06": 1.02, "dielectric-dependent r²SCAN hybrid": 1.0}, {"member": "C", "note": "Its charge is −1 at the core and +1 in the perfect crystal. The guest has left its site and is bonded to In, as when it changes places with a neighbour, both at the core and in the perfect crystal. Its record lists doubts.", "r²SCAN": 2.17, "HSE06": 2.07, "dielectric-dependent r²SCAN hybrid": 2.23}, {"member": "Mg", "note": "Its charge is −1 at the core and −1 in the perfect crystal. Its record lists doubts.", "r²SCAN": 0.39, "HSE06": 0.41, "dielectric-dependent r²SCAN hybrid": 0.41}, {"member": "Al", "r²SCAN": 0.27, "HSE06": 0.28, "dielectric-dependent r²SCAN hybrid": 0.28}, {"member": "Si", "note": "Its charge is +1 at the core and +1 in the perfect crystal. Its record lists doubts.", "r²SCAN": 0.62, "HSE06": 0.65, "dielectric-dependent r²SCAN hybrid": 0.64}, {"member": "P", "note": "Its charge is 0 at the core and +2 in the perfect crystal.", "r²SCAN": 2.35, "HSE06": 2.22, "dielectric-dependent r²SCAN hybrid": 2.4}, {"member": "Ti", "note": "Its charge is +1 at the core and 0 in the perfect crystal. Its record lists doubts.", "r²SCAN": 0.57, "HSE06": 0.37, "dielectric-dependent r²SCAN hybrid": 0.41}, {"member": "Cr", "r²SCAN": 0.6, "HSE06": 0.6, "dielectric-dependent r²SCAN hybrid": 0.58}, {"member": "Mn", "note": "Its charge is −1 at the core and −1 in the perfect crystal. Its record lists doubts.", "r²SCAN": 0.26, "HSE06": 0.34, "dielectric-dependent r²SCAN hybrid": 0.31}, {"member": "Fe", "note": "Its charge is 0 at the core and −1 in the perfect crystal.", "r²SCAN": 0.62, "HSE06": 0.34, "dielectric-dependent r²SCAN hybrid": 0.49}, {"member": "Ni", "note": "Its charge is 0 at the core and −1 in the perfect crystal.", "r²SCAN": 0.74, "HSE06": 0.55, "dielectric-dependent r²SCAN hybrid": 0.52}, {"member": "Cu", "note": "Its charge is 0 at the core and −2 in the perfect crystal.", "r²SCAN": 1.14, "HSE06": 1.55, "dielectric-dependent r²SCAN hybrid": 1.34}, {"member": "Ga", "r²SCAN": 0.28, "HSE06": 0.29, "dielectric-dependent r²SCAN hybrid": 0.29}, {"member": "Ge", "note": "Its charge is +1 at the core and +1 in the perfect crystal. Its record lists doubts.", "r²SCAN": 0.5, "HSE06": 0.51, "dielectric-dependent r²SCAN hybrid": 0.51}, {"member": "As", "note": "Its charge is 0 at the core and +1 in the perfect crystal.", "r²SCAN": 2.3, "HSE06": 2.28, "dielectric-dependent r²SCAN hybrid": 2.38}, {"member": "Cd", "note": "Its charge is −1 at the core and −1 in the perfect crystal. Its record lists doubts.", "r²SCAN": 0.42, "HSE06": 0.45, "dielectric-dependent r²SCAN hybrid": 0.44}, {"member": "Sn", "note": "Its charge is +1 at the core and +1 in the perfect crystal. Its record lists doubts.", "r²SCAN": 0.19, "HSE06": 0.2, "dielectric-dependent r²SCAN hybrid": 0.19}, {"member": "Au", "note": "Its charge is 0 at the core and −1 in the perfect crystal.", "r²SCAN": 1.72, "HSE06": 1.91, "dielectric-dependent r²SCAN hybrid": 1.84}], "agreement": {"margin": 0.03, "all methods": {"on_each_member's_sign": {"agree": 20, "disagree": 0}, "on_each_pair's_order": {"agree": 164, "disagree": 11, "too_close_to_tell": 15}}, "HSE06 against r²SCAN": {"on_each_member's_sign": {"agree": 20, "disagree": 0}, "on_each_pair's_order": {"agree": 166, "disagree": 11, "too_close_to_tell": 13}, "mean_difference": -0.0065, "mean_absolute_difference_as_percent_of_the_mean_size": 10.6, "mean_absolute_difference_in_changes_between_members_as_percent_of_their_mean_size": 19.6}, "dielectric-dependent r²SCAN hybrid against r²SCAN": {"on_each_member's_sign": {"agree": 20, "disagree": 0}, "on_each_pair's_order": {"agree": 169, "disagree": 5, "too_close_to_tell": 16}, "mean_difference": 0.0125, "mean_absolute_difference_as_percent_of_the_mean_size": 7.0, "mean_absolute_difference_in_changes_between_members_as_percent_of_their_mean_size": 11.9}}}]}